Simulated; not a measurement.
{"formula": "BaTe2F10", "space_group": "C2/c", "property": "band gap", "method": {"name": "HSE06, without phonons or spin–orbit coupling, but for the values that name the coupling", "program": "dft"}, "notes": ["HSE06's band edges were sought on its k-mesh, at points where the ground state's bands lie at or near their edges, and where its own levels pointed to a narrower gap. So a place that symmetry doesn't fix is usually taken from those bands, and is only rough.", "The change that spin–orbit coupling makes to the gap is from HSE06 made self-consistent with it.", "Coordinates of k are in the reciprocal axes of the conventional cell."], "values": {"band_gap_eV": 6.56, "gap_type": "indirect", "valence_top_at": "near k = (0, 0.27, 0)", "conduction_bottom_at": "near k = (1, 0.36, 0)", "least_direct_gap_eV": 6.69, "least_direct_gap_at": "near k = (0.68, 0.35, −0.06)", "band_gap_with_spin_orbit_eV": 6.46, "least_direct_gap_with_spin_orbit_eV": 6.59}, "structure": {"cell": {"a": 17.112, "b": 4.816, "c": 9.992, "beta": 111.54}, "sites": [["Ba", "4e", 0, 0.04, 0.25], ["Te", "8f", 0.1606, 0.452, 0.5642], ["F", "8f", 0.061, 0.2538, 0.555], ["F", "8f", 0.0737, 0.4389, 0.8695], ["F", "8f", 0.1094, 0.2747, 0.1522], ["F", "8f", 0.1676, 0.0968, 0.4625], ["F", "8f", 0.2024, 0.2612, 0.7485]], "relaxed_in": "r²SCAN+rVV10", "starting_structure": "a calculated one from the Materials Project"}, "ground_state": {"method": "r²SCAN+rVV10", "program": "dft", "energy_above_hull_meV_per_atom": 0, "band_gap_eV": 5.6, "band_gap_with_spin_orbit_eV": 5.5, "magnetic_order": "none"}, "notes_on_the_results": {"on_the_method": {"known_error": "In our tests on 19 halides to which it gave over 6 eV, HSE06 was 2 eV narrower than the measured gap on average."}}, "run_times": {"this_property": ["HSE06 single point with band energies, 2 runs (26 atoms): 27 s (16 k-points, bands at 4 k-points) and 48 s (12 k-points, bands at 3 k-points) on 16 vCPUs (AMD EPYC).", "HSE06+SOC single point with band energies (26 atoms, 12 k-points, bands at 3 k-points): 2.2 min on 32 vCPUs (AMD EPYC).", "Together these used 89 vCPU-minutes."]}}